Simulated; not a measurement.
{"formula": "Mg4ZnSe5", "space_group": "R3m", "property": "point defect", "of": {"defect": "Li on Mg's site", "site": ["Mg", "3a", 0, 0, 0.1979]}, "method": {"name": "r²SCAN+rVV10 supercell at one k-point, searched from several starting structures in PBEsol, corrected for its size, and set against HSE06's band edges", "program": "VASP 6.6.1, with our DFT code for the band edges and the permittivity, and pydefect 0.10.1 for the correction", "known_error": "Twenty-four acceptors' levels were 0.26 eV from measured ones on average, and mostly too deep, and localised holes were up to 0.8 eV too deep; formation energies were 0.5 eV off for Schottky and Frenkel pairs, nearly all in halides, and a like calculation of neutral oxygen vacancies was 0.8 eV off."}, "notes": ["Charges from +1 to −1 were calculated, in a supercell of 70 atoms whose images lie 11.0 Å apart. There, at one mean-value k-point, away from Γ, VASP relaxed 13 defect structures with PBEsol, and then, with r²SCAN+rVV10, the best at each charge that the defect held. A relaxation stops, often at its first step in the second functional, once it is predicted to gain under 4 meV more in the first or 8 meV in the second, and that gain is counted. One that runs out of steps may have up to 50 meV left. The size correction (after Kumagai and Oba) uses a static permittivity of 7.0 to 7.3 by axis. Of three sites it is on the one that is lowest at a charge of −1, by 0.01 and 0.02 eV in PBEsol. Its other charges were started only there, and on another site its levels may differ. Of the four sites that Mg has, only three were calculated.", "The remaining notes are on the crystal's structure and ground state.", "The gap in r²SCAN+rVV10 is typically 20 to 30% too narrow, by our tests."], "caution": "Some of these results are doubtful; see the notes after them.", "values": {"host_band_gap_eV": 3.05, "stable_charges": [0, -1], "further_charges_may_be_stable": true, "transition_levels": [{"charges": "0/-1", "above_valence_band_eV": 0.8, "below_conduction_band_eV": 2.25, "kind": "hole localised at the defect"}], "formation_energy_with_fermi_level_at_valence_band_top_eV": {"+1": 1.47, "0": 0.99, "-1": 1.79}, "formation_energy_with_fermi_level_in_mid_gap_eV": 0.26, "growth_for_these_energies": {"favours_the_defect": "most", "chemical_potentials_from_elements_at_0_K_eV": {"Li": -2.1, "Mg": -2.88}, "in_equilibrium_with": ["the phases into which the crystal would decompose, in its place", "solid MgSe from the Materials Project", "solid Li₂Se from the Materials Project", "solid MgSe₂ from the Materials Project"]}, "unpaired_electrons": {"0": 1, "-1": 0}, "capture_of_a_carrier": {"charge_before": 0, "captures": "electron", "zero_phonon_line_eV": 2.25, "relaxation_energy_eV": 0.63, "mean_phonon_energy_meV": 31, "huang_rhys_factor": 20.2, "classical_barrier_to_nonradiative_capture_eV": 1.05, "emission_peak_if_radiative_eV": 1.62, "emission_width_at_300_K_eV": 0.45}}, "structure": {"cell": {"a": 4.146, "c": 50.966}, "sites": [["Mg", "3a", 0, 0, 0], ["Mg", "3a", 0, 0, 0.1979], ["Mg", "3a", 0, 0, 0.4011], ["Mg", "3a", 0, 0, 0.5989], ["Zn", "3a", 0, 0, 0.7994], ["Se", "3a", 0, 0, 0.1475], ["Se", "3a", 0, 0, 0.3508], ["Se", "3a", 0, 0, 0.5486], ["Se", "3a", 0, 0, 0.7514], ["Se", "3a", 0, 0, 0.9497]], "relaxed_in": "r²SCAN+rVV10", "starting_structure": "a calculated one from the Alexandria database"}, "ground_state": {"method": "r²SCAN+rVV10", "program": "our DFT code", "energy_above_hull_meV_per_atom": 30, "magnetic_order": "none"}, "notes_on_the_results": {"notes": ["Aligned by the mean electrostatic potential, HSE06's valence-band top lies 0.35 eV below r²SCAN+rVV10's, and its conduction-band bottom 0.17 eV above r²SCAN+rVV10's, whose gap is 2.53 eV with the supercell's settings. Unless it is said below, a deep level stays put while those edges move, so its depth changes by that edge's shift.", "At the level (0/−1) the hole is localised on a single Se (one with 1 Li and 3 Mg neighbours). Its energy is taken from the orbital that it empties, in the distorted cell with that orbital filled, since r²SCAN would spread it out, and moves with the valence-band top from r²SCAN to HSE06. It isn't known whether the defect can turn positive, since no starting structure put a second hole into the first one's distortion.", "At a charge of −1, it has 4 Se at 2.49 to 2.54 Å, where Mg had 4 Se at 2.56 Å. At a charge of 0 the defect has the localised hole. 68% of its orbital is on one Se, with 8% on another Se nearby. The first Se's bond to Li, of 2.49 Å, lengthens by 0.47 Å, and its 3 bonds to Mg, of 2.52 Å, lengthen by 0.09 Å. The Se moves 0.34 Å relative to those neighbours.", "At a charge of +1 it or the atoms near it can rearrange, but the best such structure that was found misses being stable by 0.48 eV where it comes nearest: it has 4 Se at 2.37 to 2.55 Å, where Mg had 4 Se at 2.56 Å, and lies 0.5 Å off the site, and 2 Se atoms have moved 0.9 Å off their sites, and two Se have formed a bond of 2.42 Å.", "These energies put the crystal 30 meV per atom above its competing phases of other formulas, which is within the functional's error, so it is taken as level with them, which narrows the chemical potentials' range or fixes them.", "At a charge of 0 the defect can capture an electron from the conduction-band bottom, which frees 2.25 eV. The atoms then move, by 3.6 amu^½ Å in mass-weighted distance, and give 0.63 eV to phonons, so the emission peaks at 1.62 eV. Of that relaxation, 0.12 eV is the correction for the cell's size, mostly for the ions' polarisation beyond it. The motion and its forces are only those within the cell. By the forces that set off that motion, the phonons' mean energy is 31 meV, and so the Huang–Rhys factor is 20. That makes the band 0.33 eV wide at half its height in the cold, and 0.45 eV at 300 K. The two states' parabolas cross 1.0 eV up, which is the classical barrier to capture without light. Any error in HSE06's gap passes into these energies. Stiff modes rule the phonons' mean energy, so the Huang–Rhys factor is a lower bound. In our tests in GaN, this method's emission peaks were 0.15 to 0.9 eV too low.", "With the Fermi level less than 1.26 eV below the conduction-band bottom its energy is below zero, so it would form until it had pushed the Fermi level back.", "Only the nearest neighbours are listed, so longer bonds may be left out. HSE06 often makes so wide a gap too narrow, by a few tenths of an eV or, in the widest, by over 2 eV, so levels may lie further from one edge or both than is given, and one just inside the true gap may be missed. The edges' error also passes into the formation energies of charged states, and of those with a shallow or localised carrier."]}, "run_times": {"this_property": ["Our DFT code, r²SCAN single point, 2 runs (10 atoms): 6 s (49 k-points) and 10 s (196 k-points) on 4 vCPUs (AMD EPYC 9R45).", "Our DFT code, r²SCAN single point with band energies, 3 runs (10 atoms): from 6 s (49 k-points, bands at 3 k-points) to 13 s (49 k-points, bands at 28 k-points) on 4 vCPUs, summing to 28 s.", "Our DFT code, HSE06 single point (10 atoms, 49 k-points): 31 s on 16 vCPUs (Intel Xeon).", "Our DFT code, r²SCAN DFPT Γ-point phonons, permittivity and Born charges with their ground state (10 atoms, 100 k-points, further k-points of its own for the field's response): 3.6 min on 4 vCPUs (Intel Xeon).", "pydefect, finite-size charge corrections, 16 runs: 2 to 5 s each on 4 vCPUs (AMD EPYC), summing to 42 s.", "Its runs, timed or not, include those on the perfect crystal, and any on an element, but not those behind its hull of competing phases."]}}